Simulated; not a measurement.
{"formula": "AgCuF4", "space_group": "I4/mcm", "property": "band gap", "method": {"name": "HSE06, without phonons or spin–orbit coupling, but for the values that name the coupling", "program": "dft", "known_error": "In our one test on a compound with trivalent Cu, Ag or Au, the mixed-valent AgO, HSE06's gap was a few tenths of an eV narrower than the measured one, though it often overstates other metals' gaps between d levels."}, "notes": ["If this gap lies between the filled and the empty d levels of Ag and Cu, HSE06 may overstate it, since in pyrite it sets such levels over 1 eV farther apart than GW does (Zhang and Jiang, 2021, Front. Chem. 9, 747972).", "Coordinates of k are in the reciprocal axes of the conventional cell."], "structure": {"cell": {"a": 5.409, "c": 10.406}, "sites": [["Ag", "4a", 0, 0, 0.25], ["Cu", "4d", 0, 0.5, 0], ["F", "16l", 0.1672, 0.6672, 0.1203]], "relaxed_in": "r²SCAN", "starting_structure": "a calculated one from the Open Quantum Materials Database"}, "values": {"band_gap_eV": 1.15, "gap_type": "indirect", "valence_top_at": "zone-boundary point k = (0.5, 0.5, 0)", "conduction_bottom_at": "Γ", "least_direct_gap_eV": 1.27, "least_direct_gap_at": "Γ", "band_gap_with_spin_orbit_eV": 1.15}, "ground_state": {"method": "r²SCAN", "program": "dft", "energy_above_hull_meV_per_atom": 48, "band_gap_eV": 0.24, "magnetic_order": "none"}, "notes_on_the_results": {"notes": ["Spin–orbit coupling doesn't change the gap in r²SCAN on this structure, and so is taken not to change HSE06's.", "In hindsight, the test on AgO probably shows no error of HSE06's."]}, "run_times": {"this_property": ["HSE06 single point with band energies (12 atoms, 5×5×5 k-mesh, bands at 5 k-points): 37 s on 16 vCPUs (AMD EPYC).", "r²SCAN+SOC single point with band energies (12 atoms, 5×5×5 k-mesh, with a search for the band edges over many further k-points): 11 s on 16 vCPUs (AMD EPYC).", "Together these used 13 vCPU-minutes.", "Of these, the runs added for a study of the band edges with spin–orbit coupling (methods run: r²SCAN+SOC) used 2.9 vCPU-minutes.", "A calculation may also rest on runs that weren't added for it."]}}